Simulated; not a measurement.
{"formula": "Y2Pt3P", "space_group": "Fmmm", "property": "relaxed structure and formation energy", "method": {"name": "r²SCAN", "program": "our DFT code", "known_error": "On alloys and other crystals with few anions or none in our tests, it missed measured formation enthalpies by 0.05 eV per atom and volumes by 1.5% on average. Its competing phases and elements may have used any of our builds. Put on one zero, their energies agreed within 0.13 meV per atom in nine of ten, but about one magnetic run in fifty ended in another state."}, "notes": ["A learned potential took the relaxation's first steps, and DFT finished it. No distortion of lower symmetry was looked for, except any that an order of spins or orbitals brings, so the crystal may be unstable against one.", "The values with spin–orbit coupling rest on a further run, with no atom moved. All the others leave it out. In our tests on six compounds, our DFT code and VASP differed by 0.01 eV per atom on average in the coupling's effect on the formation energy.", "The hull is built from a list of measured and predicted phases of these elements, in the same method. Most of those were relaxed by a learned potential and then loosely by DFT, which in a few left the potential's cell as it was.", "In our tests the cohesive energies of 22 transition metals missed by 0.4 eV per atom on average, and a compound carries its elements' errors in proportion.", "The states at the Fermi level are averaged over about 0.1 eV.", "A label such as Y1 counts that element's sites, in the structure's order.", "The formation energy is relative to hcp Y (ferromagnetic in r²SCAN, unlike the real metal; the moments lower that metal by about 40 meV per Y atom), fcc Pt and black P (measured enthalpies usually start from red P or else from white P, which lies higher).", "Our list of phases has no other structure of this formula, so none was compared."], "values": {"formation_energy_eV_per_atom": -1.298, "energy_above_hull_meV_per_atom": 69, "cohesive_energy_eV_per_atom": 6.08, "band_gap_eV": 0.0, "states_at_fermi_level_per_eV_per_atom": 0.29, "unenhanced_sommerfeld_coefficient_mJ_per_K2_per_mol_of_atoms": 0.67, "density_g_per_cm3": 11.08, "volume_Å3_per_atom": 19.84, "magnetic_order": "none", "formation_energy_with_spin_orbit_eV_per_atom": -1.276, "band_gap_with_spin_orbit_eV": 0.0, "states_at_fermi_level_with_spin_orbit_per_eV_per_atom": 0.27, "dimensions_of_bonding": 3, "is_polar": false, "nearest_neighbours_Å": {"Pt–P": 2.31, "Y–Pt": 3.05}, "neighbours": {"Y1": "8 Pt at 3.05 Å and 4 P at 3.11 Å", "Y2": "10 Pt (4 at 3.11, 4 at 3.16 and 2 at 3.17 Å), 2 P at 3.16 Å and 1 Y at 3.58 Å", "Pt1": "1 P at 2.33 Å, 2 Pt at 2.61 Å and 6 Y (4 at 3.05 and 2 at 3.17 Å)", "Pt2": "1 P at 2.31 Å, 2 Pt at 2.61 Å and 6 Y (2 at 3.05, 2 at 3.11 and 2 at 3.16 Å)", "P": "3 Pt (2 at 2.31 and 1 at 2.33 Å) and 6 Y (4 at 3.11 and 2 at 3.16 Å)"}, "lowest_mixture_of_other_formulas": [{"formula": "YPt2", "space_group": "Cmcm", "share_of_atoms": 0.5, "formation_energy_eV_per_atom": -1.216, "structure_is_from": "our own calculations"}, {"formula": "YPtP", "space_group": "P-6m2", "share_of_atoms": 0.5, "formation_energy_eV_per_atom": -1.518, "structure_is_from": "the Materials Project"}], "energy_above_that_mixture_meV_per_atom": 69}, "structure": {"cell": {"a": 7.549, "b": 8.525, "c": 14.795}, "sites": [["Y", "8f", 0.25, 0.25, 0.25], ["Y", "8g", 0.2368, 0, 0], ["Pt", "8i", 0, 0, 0.1767], ["Pt", "16m", 0, 0.235, 0.412], ["P", "8i", 0, 0, 0.3343]], "relaxed_in": "r²SCAN", "before_relaxation": {"source": "a calculated one from the Alexandria database", "space_group": "Fmmm", "cell": {"a": 7.548, "b": 8.569, "c": 14.937}, "sites": [["Y", "8f", 0.25, 0.25, 0.25], ["Y", "8g", 0.2376, 0, 0], ["Pt", "8i", 0, 0, 0.1773], ["Pt", "16m", 0, 0.235, 0.412], ["P", "8i", 0, 0, 0.3343]]}}, "notes_on_the_results": {"notes": ["Through its 4 P, Y1 shares edges with 4 Y, and corners with 12 Y (Y–P–Y 86 to 134°). Through its 2 P, Y2 shares an edge with 1 Y, and corners with 8 Y (Y–P–Y 86 to 134°). That count leaves out Pt.", "The YPt₂ in the mixture lies 45 meV per atom below a measured form, which is in space group Fd-3m (COD 2310882).", "No lower state came from starting with parallel spins.", "It has no gap, as the valence and conduction bands overlap, by at least 0.42 eV.", "With spin–orbit coupling it has no gap, as the valence and conduction bands overlap by at least 0.22 eV. Without it there is none, as they overlap by at least 0.42 eV. The two overlaps come from different k-points, so a change in them needn't all be the coupling's."]}, "run_times": {"relaxation_and_ground_state": ["The learned potential PET-MAD, first guess at the structure, which DFT may not use (12 atoms): 16 s on 4 vCPUs (AMD EPYC).", "Our DFT code, r²SCAN single point, 4 runs (12 atoms): from 18 s (128 k-points, light settings) to 43 s (128 k-points, spin-polarised, light settings) on 4 vCPUs (Intel Xeon), summing to 2.0 min.", "Our DFT code, r²SCAN single point (12 atoms, 384 k-points): 13 s on 16 vCPUs (Intel Xeon).", "Our DFT code, r²SCAN relaxation (12 atoms, 189 k-points, 7 steps): 19 s on 16 vCPUs (Intel Xeon).", "Our DFT code, r²SCAN single point with band energies, 2 runs (12 atoms, 192 k-points): 10 s (bands at 193 k-points) and 30 s (bands at 537 k-points) on 16 vCPUs (AMD EPYC).", "Our DFT code, r²SCAN single point with band energies, 2 runs (12 atoms, 192 k-points): 29 s (bands at 20 k-points) and 29 s (bands at 17 k-points) on 4 vCPUs (Intel Xeon).", "Our DFT code, r²SCAN single point with density of states (12 atoms, 75 k-points, 600-point k-mesh for the density of states): 7 s on 16 vCPUs (AMD EPYC).", "Our DFT code, r²SCAN+SOC single point with density of states (12 atoms, 75 k-points, 600-point k-mesh for the density of states): 36 s on 16 vCPUs (Intel Xeon).", "Our DFT code, r²SCAN+SOC single point with band energies (12 atoms, 75 k-points, bands at 11 k-points): 9 s on 16 vCPUs (AMD EPYC).", "Together these used 46 vCPU-minutes."]}}